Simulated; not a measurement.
{"formula": "Pd8SiTe2", "space_group": "C2/m", "property": "electric field gradients and quadrupole couplings", "method": {"name": "r²SCAN", "program": "our DFT code", "known_error": "In our tests on 74 crystals, 83 quadrupole couplings of various elements lay typically 10% from the measured ones, and within 25% four times in five, though small ones can be far off."}, "notes": ["The gradients are for atoms at rest. Vzz is the tensor's principal value of largest size. A coupling is the size of eQVzz/h, for the isotope's tabulated quadrupole moment Q (Stone, IAEA, INDC(NDS)-0833, 2021). A site's number counts its element's sites in the structure's order.", "Spin–orbit coupling is left out, which can move the gradients at and beside Te. In our tests it moved some heavy elements' by next to nothing, and Bi's in Bi₂Se₃ by over half."], "caution": "Some of these results are doubtful; see the notes after them.", "values": {"sites": {"Pd1": {"Vzz_1e21_V_per_m2": 6.06, "asymmetry": 0.73, "Vzz_axis": "towards a neighbouring Si", "isotope": "105Pd", "quadrupole_coupling_size_MHz": 96.6, "highest_NQR_line_MHz": 26.7}, "Pd2": {"Vzz_1e21_V_per_m2": 2.62, "asymmetry": 0.46, "Vzz_axis": "at 67° to its shortest bond (to Si)", "isotope": "105Pd", "quadrupole_coupling_size_MHz": 41.9, "highest_NQR_line_MHz": 12.1}, "Pd3": {"Vzz_1e21_V_per_m2": -1.08, "asymmetry": 0.17, "Vzz_axis": "at 72° to its shortest bond (to Te)", "isotope": "105Pd", "quadrupole_coupling_size_MHz": 17.3, "highest_NQR_line_MHz": 5.15}, "Pd4": {"Vzz_1e21_V_per_m2": -3.05, "asymmetry": 0.66, "Vzz_axis": "at 85° to its shortest bond (to Si)", "isotope": "105Pd", "quadrupole_coupling_size_MHz": 48.7, "highest_NQR_line_MHz": 13.6}, "Si": {"Vzz_1e21_V_per_m2": -2.12, "asymmetry": 0.83}, "Te": {"Vzz_1e21_V_per_m2": 5.04, "asymmetry": 0.89}}}, "structure": {"cell": {"a": 14.302, "b": 4.23, "c": 6.536, "beta": 113.44}, "sites": [["Pd", "4i", 0.0818, 0, 0.4139], ["Pd", "4i", 0.1643, 0, 0.9475], ["Pd", "4i", 0.3122, 0, 0.7223], ["Pd", "4i", 0.4708, 0, 0.1713], ["Si", "2a", 0, 0, 0], ["Te", "4i", 0.3282, 0, 0.3314]], "relaxed_in": "r²SCAN", "starting_structure": "a calculated one from the Alexandria database"}, "ground_state": {"method": "r²SCAN", "program": "our DFT code", "energy_above_hull_meV_per_atom": 43, "magnetic_order": "none"}, "notes_on_the_results": {"notes": ["At Pd3, a coarser mesh of k-points changes the gradient by 7%.", "By Löwdin's projections, Pd1's d orbitals hold 9.39 electrons, and dxy + dx²−y² − (dxz + dyz)/2 − dz² is +0.13, with z along the axis of Vzz; Pd2's d orbitals hold 9.38 electrons, and dxy + dx²−y² − (dxz + dyz)/2 − dz² is 0.00, with z along the axis of Vzz; Pd4's d orbitals hold 9.35 electrons, and dxy + dx²−y² − (dxz + dyz)/2 − dz² is −0.14, with z along the axis of Vzz. These counts move charge from anions to cations, so they compare only between sites with like neighbours, and to about 0.03 electron. A positive imbalance makes Vzz more positive, but uneven p orbitals, which aren't counted, often outweigh it.", "The gradient at Pd1, Pd2, Pd3 and Pd4 is what is left of large parts that cancel. In our repeats of gradients over 0.3 × 10²¹ V/m² that passed our other checks, our DFT code's and VASP's sizes differed by over a quarter at 3 of 36 sites of Pd and 12 of 55 of Pt.", "At Si and Te, a coarser mesh of k-points may change the gradient by up to a quarter, or by 0.04 × 10²¹ V/m² where it is small.", "Where the asymmetry is near 1, Vzz's sign and axis say little."]}, "run_times": {"this_property": ["Our DFT code, r²SCAN single point with electric field gradients, 2 runs (11 atoms): 10 s (512 k-points) and 14 s (1,024 k-points) on 16 vCPUs (AMD EPYC).", "Our DFT code, r²SCAN single point (11 atoms, 512 k-points): 27 s on 16 vCPUs (Intel Xeon).", "Together these used 14 vCPU-minutes."]}}